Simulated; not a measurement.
{"formula": "Na6VH8", "space_group": "Fm-3m", "property": "refractive index and optical absorption", "method": {"name": "r²SCAN by independent particles, moved to HSE06's gap, without excitons, local fields, phonons or spin–orbit coupling", "program": "dft", "known_error": "We have no test on magnets, and in our tests on 54 other crystals with direct gaps over 1.2 eV, it missed the refractive index measured below the gap by 3% on average."}, "notes": ["In a magnet one shift for all transitions is crude, and those within an ion's own shell, which colour many such crystals, are missing. Its magnetic order, with its orbitals, has less symmetry than the given structure, and so adds to any difference between polarisations. Domains, or warmth, would average that part out.", "HSE06 can open a false gap in a magnetic chalcogenide, pnictide or intermetallic compound of V, Cr, Fe, Co or Ni that is really a metal, or make a real gap far too wide: in one of our tests three times the measured one.", "The onsets share the error of HSE06's gap. In our tests on 44 magnetic insulators of 3d metals, HSE06 missed the measured gap, mostly an edge of absorption, by 0.7 eV on average, and was usually too wide.", "The remaining notes are on the crystal's structure and ground state.", "r²SCAN can choose the wrong magnetic order, or give one to a crystal that really has none."], "caution": "Some of these results are doubtful; see the notes after them.", "values": {"refractive_index_at_long_wavelengths": 1.64, "electronic_permittivity": 2.7, "refractive_index_at_589_nm": 1.68, "abbe_number": 23, "onset_of_direct_absorption_at_1_per_μm_eV": 3.96, "onset_above_band_gap_eV": 0.67, "onset_of_direct_absorption_at_10_per_μm_eV": 5.86, "direct_absorption_at_589_nm_per_μm": 0, "efficiency_of_an_ideal_solar_cell_0.5_μm_thick_by_direct_absorption_percent": 0.1}, "structure": {"cell": {"a": 9.32}, "sites": [["Na", "24d", 0, 0.25, 0.25], ["V", "4a", 0, 0, 0], ["H", "8c", 0.25, 0.25, 0.25], ["H", "24e", 0.2042, 0, 0]], "relaxed_in": "r²SCAN", "starting_structure": "a calculated one, made by putting other elements into a structure from the Materials Project or the Crystallography Open Database and relaxing it with the learned potential PET-OMat"}, "ground_state": {"method": "r²SCAN", "program": "dft", "energy_above_hull_meV_per_atom": 0, "magnetic_order": "antiferromagnetic"}, "notes_on_the_results": {"notes": ["Every transition is moved up by 1.31 eV, which makes the least direct gap 3.29 eV, as in HSE06. That is also its band gap.", "The transition across r²SCAN's least direct gap is forbidden or nearly so: its Kane energy 2|p|²/m is under 0.01 eV. No transition at that point up to 3.0 eV higher has a mean Kane energy of 1 eV.", "Direct absorption that is under 1 per μm, but can still matter in a thick piece, begins at the least direct gap of 3.29 eV.", "Up to 10 eV, the mean ε₂, smoothed by 0.1 eV, has peaks of 0.44 at 4.2 eV, 5.6 at 6.8 eV and 4.8 at 8.6 eV.", "The order of its spins splits polarisations that the given structure makes alike, so the spread of the onsets is unsure, and the birefringence may owe something to that order.", "The remaining notes are on the crystal's structure and ground state.", "Without a U, the gap in r²SCAN of a compound with moments on an open d shell can be several times too narrow."]}, "run_times": {"this_property": ["HSE06 single point (30 atoms, 32 k-points, spin-polarised): 26 s on 16 vCPUs (AMD EPYC).", "r²SCAN single point with independent-particle optics (30 atoms, 108 k-points, 173 bands, k·p interpolation between the k-points, spin-polarised): 47 s on 16 vCPUs (AMD EPYC).", "r²SCAN single point with independent-particle optics (30 atoms, 108 k-points, 1 k-point for the optics, 53 empty bands, spin-polarised): 23 s on 16 vCPUs (AMD EPYC).", "Together these used 26 vCPU-minutes."]}}